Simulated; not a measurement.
{"formula": "Hf2Ni", "space_group": "I4/mcm", "property": "electron–phonon coupling and superconductivity", "method": {"name": "Harmonic phonons and their coupling to the electrons by linear response in r²SCAN, without spin–orbit coupling, and then the isotropic Eliashberg equations, with an assumed μ* of 0.13, the conventional value (arXiv:cond-mat/9604124), which we take at the phonons' root mean square energy", "program": "dft", "known_error": "In our tests on 39 superconductors it gave 0.3 to 5.5 times the measured transition temperature, and typically 1.3 times, on 20 its λ was typically 1.5 times the value inferred from experiment, and a few metals that hardly superconduct, or don't, got transitions of up to 12 K."}, "notes": ["The mesh of phonons stands for a supercell 16 Å wide. The electrons' smearing of 0.4 eV, with which the phonons were calculated, can hide a weak charge-density wave. For the sums over the Fermi surface, the phonons and their coupling were interpolated onto a much denser mesh.", "A transition temperature of zero means that none was found down to 0.1 K."], "caution": "Some of these results are doubtful; see the notes after them.", "values": {"electron_phonon_coupling_lambda": 0.35, "lambda_by_the_element_that_moves": {"Hf": 0.29, "Ni": 0.06}, "three_lowest_branches_share_of_lambda_percent": 44, "most_strongly_coupled_share_of_the_zone_that_gives_half_of_lambda_percent": 24, "superconducting_temperature_K": 0.0, "superconducting_temperature_at_other_mu_star_K": {"0.10": 0.15, "0.16": 0}, "superconducting_temperature_anisotropic_K": 0.0, "sommerfeld_coefficient_with_phonon_enhancement_mJ_per_K2_per_mol_of_formula_units": 4.6, "states_of_both_spins_at_fermi_level_per_eV_per_atom": 0.48, "plasma_energy_eV": 2.0, "root_mean_square_fermi_speed_1e6_m_per_s": 0.24, "coupling_weighted_logarithmic_mean_phonon_energy_meV": 8.9, "coupling_weighted_root_mean_square_phonon_energy_meV": 12, "lambda_times_mean_square_phonon_energy_meV2": 54, "phonon_energy_below_which_half_of_lambda_lies_meV": 10, "highest_phonon_energy_meV": 27}, "measured": ["Measured: superconducting temperature 0.87 K (C16)."], "structure": {"cell": {"a": 6.377, "c": 5.23}, "sites": [["Hf", "8h", 0.165, 0.665, 0], ["Ni", "4a", 0, 0, 0.25]], "relaxed_in": "r²SCAN", "starting_structure": "a measured one from the Crystallography Open Database"}, "ground_state": {"method": "r²SCAN", "program": "dft", "energy_above_hull_meV_per_atom": 13, "magnetic_order": "none"}, "notes_on_the_results": {"notes": ["The density of states is averaged over much less than 0.1 eV, and a mean over that range differs from it.", "With an eighth of the points on the mesh for the Fermi surface, λ comes out within 1%. The full mesh's density of states is within 3% of the converged one. The phonons' own mesh wasn't refined. The phonons were calculated directly at none of the wavevectors that would double the primitive cell, so an instability there could be missed.", "The remaining notes are on the crystal's structure and ground state.", "Learned potentials relaxed some other structures of this formula and put them higher, and DFT didn't calculate them, so one may still be lower."]}, "run_times": {"this_property": ["r²SCAN single point, 2 runs (6 atoms): 6 s (5×5×5 k-mesh) and 16 s (864 k-points) on 4 vCPUs (AMD EPYC).", "r²SCAN relaxation (6 atoms, 7×7×7 k-mesh, 4 steps): 9 s on 4 vCPUs (AMD EPYC).", "r²SCAN DFPT electron–phonon coupling with its ground state, Boltzmann resistivity and Eliashberg equations (6 atoms, 6×6×6 k-mesh, 3×3×3 q-mesh, 16×16×16 fine k- and q-mesh): 6.3 min on 60 vCPUs (Intel Xeon).", "Together these used 6.4 vCPU-hours."]}}